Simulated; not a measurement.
{"formula": "Sr2Cu2CmRuO9", "space_group": "P3m1", "property": "magnetic ground state among collinear orders", "method": {"name": "r²SCAN", "program": "dft", "known_error": "On compounds of Ce, Yb and the actinides in our tests, it told rightly whether a magnet has a net moment or is an antiferromagnet in 29 of 41, and gave moments to 30 of 43 that have no magnetic order."}, "notes": ["The moments are spins alone, and a site's is that within a sphere whose radius is about 0.4 of its atom's shortest bond. That holds only a third to three quarters of a 4d or 5d ion's spin.", "A label such as Cu2 counts that element's sites, in the structure's order.", "The values with spin–orbit coupling rest on a further run, with no atom moved and the spins started along c. All the others leave it out.", "Nearly all the compounds of Cm from which the hull is built are copies of like elements' compounds, so a missing competing phase is likelier than usual.", "r²SCAN binds monovalent Cu in oxides too weakly against divalent Cu and the metal, by about 0.1 eV for each Cu atom in our test against measurement. So it makes Cu₂O unstable against CuO and Cu, though the real one is stable.", "Without a U, r²SCAN can turn an insulating oxide or halide with moments into a metal.", "The magnetic orders were compared without spin–orbit coupling, which is strong on Ru, and can change which is lowest.", "r²SCAN can give a metal moments that are too large, or that the real one lacks, and can choose the wrong order."], "caution": "Some of these results are doubtful; see the notes after them.", "structure": {"cell": {"a": 5.472, "c": 6.7}, "sites": [["Sr", "1a", 0, 0, 0], ["Sr", "1b", "1/3", "2/3", 0.3542], ["Cu", "1a", 0, 0, 0.5134], ["Cu", "1b", "1/3", "2/3", 0.8381], ["Cm", "1c", "2/3", "1/3", 0.6923], ["Ru", "1c", "2/3", "1/3", 0.1804], ["O", "3d", 0.1666, 0.8334, 0.6743], ["O", "3d", 0.5071, 0.4929, 0.9948], ["O", "3d", 0.8308, 0.1692, 0.3446]], "relaxed_in": "r²SCAN", "starting_structure": "a guess, made by putting other elements into another crystal's structure, with its cell estimated from like compounds, by learned potentials and a fit to DFT's volumes"}, "values": {"magnetic_order": "ferrimagnetic", "kind_of_order_is_decided_in_this_method": false, "net_moment_μB_per_formula_unit": 4.03, "magnetisation_T": 0.27, "site_moments_μB": {"Cu2": 0.71, "Cu1": -0.74, "Cm": 6.58, "Ru": -1.48, "O2": -0.05, "O3": -0.18}, "with_spin_orbit": {"sizes_of_spin_moments_μB": {"Cu": 0.72, "Cm": 6.4, "Ru": 1.47, "O": {"from": 0.03, "to": 0.18}}, "net_spin_moment_μB_per_formula_unit": 3.86}, "without_it_on_the_same_k_points": {"sizes_of_spin_moments_μB": {"Cu": 0.72, "Cm": 6.58, "Ru": 1.47, "O": {"from": 0.02, "to": 0.18}}, "net_spin_moment_μB_per_formula_unit": 4.03}, "list_of_orders": [{"order": "spins opposed in half of the Cm–Cu pairs at 3.34 Å, half of the Cm–Ru pairs at 3.34 Å, all of the Cu–Cu pairs at 3.82 Å, none of the Cu–Ru pairs at 3.89 Å and none of the Cm–Cm pairs at 5.47 Å", "energy_meV_per_magnetic_atom": -42}, {"order": "the ground state's order (spins opposed in half of the Cm–Cu pairs at 3.34 Å, all of the Cm–Ru pairs at 3.34 Å, all of the Cu–Cu pairs at 3.82 Å, half of the Cu–Ru pairs at 3.89 Å and none of the Cm–Cm pairs at 5.47 Å)", "energy_meV_per_magnetic_atom": -41}, {"order": "spins opposed in half of the Cm–Cu pairs at 3.34 Å, none of the Cm–Ru pairs at 3.34 Å, all of the Cu–Cu pairs at 3.82 Å, half of the Cu–Ru pairs at 3.89 Å and none of the Cm–Cm pairs at 5.47 Å", "energy_meV_per_magnetic_atom": -39}, {"order": "parallel spins (no moment on Cu)", "energy_meV_per_magnetic_atom": 0}]}, "ground_state": {"method": "r²SCAN", "program": "dft", "energy_above_hull_meV_per_atom": 73}, "notes_on_the_results": {"notes": ["By their coarse meshes of k-points, the list's energies can be several meV off.", "The polarisation is averaged over about 0.1 eV, and is negative since it favours the minority spin.", "The crystal's relaxation began in space group P-3m1 with 15 atoms in the primitive cell, and didn't keep that symmetry.", "The magnetic order is undecided, since the lowest states are too close to rank with confidence. One of them has opposed spins and no net moment, and the values are for another. Spins are opposed in all of the Cm–Ru pairs at 3.27 Å and in none of the Cm–Cu2 pairs at 3.31 Å. The pairs that O bridges at over 140° are Cu–O–Cu at 3.84 Å (180°), all opposed; Cu–O–Ru at 3.87 Å (180°) and 3.90 Å (173°), half opposed; and Cm–O–Cm at 5.47 Å (175°), all parallel.", "This is the lowest state found from 12 collinear starts. The list's distances and energies, per Cu or Cm or Ru atom, are from rougher runs with fewer k-points, on the structure relaxed from parallel spins. With the two compared states relaxed and with the full k-points, this state lies 44 meV per Cu or Cm or Ru atom below the state that parallel spins led to. The order that is lowest in the list ends 1.4 meV per Cu or Cm or Ru atom above this one. The gap depends on the order: in r²SCAN and on the same k-points, another state, with opposed spins and no net moment, has a gap of 0.20 eV. The list leaves out further states, from −13.3 up.", "It isn't a half-metal: the majority spin has a gap of 0.08 eV, but the Fermi level lies 0.15 eV above it.", "Spin–orbit coupling takes the ground state's density of states at the Fermi level from 0.08 to 0.10 per eV per atom."]}}